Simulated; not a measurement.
{"formula": "KCrO3Cl", "space_group": "P2_1/c", "property": "refractive index and optical absorption", "method": {"name": "r²SCAN by independent particles, moved to HSE06's gap, without excitons, local fields, phonons or spin–orbit coupling", "program": "dft", "known_error": "In our tests on 54 crystals with direct gaps over 1.2 eV, it missed the refractive index measured below the gap by 3% on average, while Abbe numbers were about a quarter too high, and absorption near the edge was often only half the measured."}, "notes": ["The chromate ion also absorbs light below this gap, by an excitation within the ion, so the gap is no edge of absorption. The onsets and the Abbe number are then too high, and the index too low.", "The onsets share the error of HSE06's gap. We have no test on chromates, and in our tests on 35 oxides of other early transition metals with wide gaps, HSE06 lay 1.0 eV above the measured edge of absorption on average.", "Coordinates of k are in the reciprocal axes of the conventional cell.", "The remaining notes are on the crystal's structure and ground state.", "In a chromate or an alkali metal's vanadate, the gap in r²SCAN can be too wide, as four were by 15 to 23% in our tests."], "values": {"refractive_index_at_long_wavelengths": 1.86, "electronic_permittivity": 3.45, "refractive_index_at_589_nm": 1.92, "refractive_index_at_589_nm_by_polarisation": {"perpendicular to the bc plane": 1.88, "along b": 1.94, "along c": 1.94}, "birefringence_at_long_wavelengths": 0.056, "birefringence_at_589_nm": 0.06, "abbe_number": 19, "onset_of_direct_absorption_at_1_per_μm_eV": 4.36, "onset_above_band_gap_eV": 0.0, "onset_of_direct_absorption_at_10_per_μm_eV": 4.41, "direct_absorption_at_589_nm_per_μm": 0, "efficiency_of_an_ideal_solar_cell_0.5_μm_thick_by_direct_absorption_percent": 0.0}, "structure": {"cell": {"a": 8.099, "b": 7.273, "c": 7.732, "beta": 93.12}, "sites": [["K", "4e", 0.1737, 0.1433, 0.141], ["Cr", "4e", 0.2214, 0.623, 0.1368], ["Cl", "4e", 0.4485, 0.7193, 0.6533], ["O", "4e", 0.0709, 0.7336, 0.619], ["O", "4e", 0.2089, 0.5026, 0.3087], ["O", "4e", 0.2213, 0.0105, 0.4726]], "relaxed_in": "r²SCAN", "starting_structure": "a measured one from the Crystallography Open Database"}, "ground_state": {"method": "r²SCAN", "program": "dft", "energy_above_hull_meV_per_atom": 9, "magnetic_order": "none"}, "notes_on_the_results": {"notes": ["Every transition is moved up by 1.23 eV, which makes the least direct gap 4.35 eV, as in HSE06. That is also its band gap.", "The transition across r²SCAN's least direct gap, at the zone-boundary point k = (0.5, 0, 0), is weak: its Kane energy 2|p|²/m is 0.07 eV, as a mean over polarisations. That is summed over the 2 transitions within about 0.03 eV of the lowest. The first transition at that point whose mean Kane energy is 1 eV or more lies 1.46 eV higher. But absorption is strong just above that gap, so the transition across the least direct gap doesn't describe the edge.", "The polarisations' onsets lie close together: their spread, from where one reaches 1 per μm to where all do, is 0.07 eV.", "Up to 11 eV, the mean ε₂, smoothed, has 7 peaks, of which the lowest in energy and the most prominent are 4.9 at 4.8 eV, 3.6 at 5.7 eV, 3.8 at 6.9 eV and 5.9 at 7.6 eV."]}, "run_times": {"this_property": ["HSE06 single point with band energies (24 atoms, 12 k-points, bands at 6 k-points): 25 s on 16 vCPUs (AMD EPYC).", "r²SCAN single point with independent-particle optics, 2 runs (24 atoms, 36 k-points): 31 s (1 k-point for the optics, 63 empty bands) and 11 min (109 empty bands) on 4 vCPUs (AMD EPYC).", "Together these used 53 vCPU-minutes."]}}